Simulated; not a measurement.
{"film": "amorphous Sn–Zn oxide (Sn:Zn = 2:1)", "atoms_in_a_cell": {"Sn": 38, "Zn": 19, "O": 95}, "method": "Plane-wave PAW calculations in our DFT code, on periodic amorphous cells of 52 to 72 metal atoms, which a learned potential quenched and r²SCAN relaxed. The other methods are single points there, and the nuclei are at rest. DD-PBE0 has 1/ε∞ of exact exchange, and HISS is a double range-separated hybrid. DD-RSH-CAM has Thomas and Fermi's range here, counting any filled outer d shells, which isn't fitted to ε(q) as the published method's is. In the gaps that share is 0.261 and that range 1.28 Å⁻¹, while for ε∞ DD-PBE0's share is 1.11 over r²SCAN's ε∞ of the cell. The structures are from the one k-point (¼, ¼, ¼), and the levels and masses from a 2×2×2 mesh that includes Γ. Permittivities are by perturbation theory, with the field on a shifted 2×2×2 mesh in r²SCAN, and at that one k-point in DD-PBE0, which lowered a hybrid's ε∞ by 1% in a cell of InGaZnO₄. The middle of the smooth cutoff is at 540 eV, or 510 in the hybrids and 570 in TASK, and the ageing's trials were at 330.", "film's_making": "The film is modelled by 6 cubic and periodic cells of 152 atoms, with no surface and no hydrogen of their own. They're fully oxidised (Sn at +4, Zn at +2), so no cation dopes them, and they have no carriers. A learned potential cooled each from a melt, at 30 K/ps from 1,900 to 700 K, at no pressure. Its cations began mixed at random, and cells so small can't show whether they would separate. r²SCAN relaxed the cells to zero pressure, though a cube keeps a shear stress, mostly of 1 to 2 GPa, and aged them: it put a vacancy (neutral, and +2) or a proton at each O, or a hydride beside each metal atom, relaxed, undid that and relaxed again, and kept forms that were over 0.04 eV lower with no O–O or metal–metal bond. A wider search can still find lower ones. A sputtered or ALD film isn't made so, and its structure may differ.", "definitions": "The gap is from the highest filled level to the lowest empty one. The former is a localised tail state, so it isn't a Tauc gap. An edge's zero is the electrostatic potential within 0.5 Å of the O nuclei, less the free atom's, as a mean. It depends on the PAW datasets, so only changes between films in one method mean anything. Those aren't band offsets, since the zero moves with O's neighbours, as a core level does. The mass is the mean of three at the conduction band's minimum, with no carriers. The ions' part is harmonic and at fixed strain, and one soft mode can raise it greatly, so a film's is its cells' median. A metal atom is bonded to each O within 2.6 Å for Sn and 2.5 Å for Zn. The number of atoms that a state is spread over is the inverse of the sum of their shares' squares. Bragg strength is the mean of the three largest |⟨exp(ik·r)⟩|², and crystal-like atoms are counted by Steinhardt's q₆, each for the more ordered of the cations and the anions. A cell that passed 0.35 or 25% was dropped.", "known_errors": "The following tests are of the same methods in amorphous In–Ga–Zn oxides, and not in this film. In one cell of InGaZnO₄, Γ alone gave gaps within 0.05 eV (1.1%) of this mesh's in r²SCAN, TASK, HSE06, PBE0, DD-RSH-CAM and G₀W₀, and finer meshes raised r²SCAN's ε∞ by 0.4%. G₀W₀'s gap there, at Γ, was 21% wider from HSE06 than from r²SCAN. Before any ageing, eight cells of InGaZnO₄ that were three times as large had mean gaps at Γ 11 ± 4% narrower in r²SCAN and 7 ± 2% in HSE06 than eight of 168 atoms (with standard errors). So the gap isn't converged in size, probably since a larger cell holds a deeper tail state. In r²SCAN those cells were 1.3 ± 0.8% denser, and their mean bonds 0.1 to 0.2% longer. For ten cells drawn at random across the films, r²SCAN in VASP (at 600 eV, with its own PAW datasets) gave gaps at Γ 1.2 to 2.7% narrower than our DFT code's, and pressures of 0.8 to 1.1 GPa, which our DFT code's stiffnesses turn into 0.8 to 1.2% more volume. With harder datasets, at 750 eV and Γ alone, one of them had −0.6 GPa.", "lab_check": "Measured amorphous oxides with Sn, Si or Mg were compared with the nearest of our films, or with a mean of two. Films with W, Al, Hf or any other added cation weren't checked, nor were any masses, edges or permittivities. Four densities, of In–Si and In–Sn oxides, were 7.2% off in r²SCAN (root mean square), and their changes by 60% of the measured ones, which misses our bars of 5 and 50%. In–Si's three were 5 to 9% too high and In–Sn's 4% too low, but they were measured in different ways. With no bar set, ours were 16 and 21% denser than an ALD Sn–Zn oxide and SnO₂ from solution. The peaks of nine In–O, Sn–O and Zn–O bond lengths were 0.8% off (root mean square), within our bar of 2%. Against six measured gaps of oxides with Sn or Mg, HSE06's were 17 to 45% too narrow (31% on average), which misses our bar of 15%, r²SCAN's 63% and TASK's 36%, while DD-RSH-CAM's were on average 18% too wide. HISS's and DD-PBE0's were 12 and 15% off, either way (root mean squares). No method gave the changes from film to film better than guessing none, though the papers' ways of reading a gap differ by about as much as their films do. A measured gap is an extrapolated onset, which leaves out the tail states that set these.", "cell": 5, "structure_in_r²SCAN": {"cube's_side_Å": 12.3994, "positions_Å": ["Sn 1.048 11.991 7.985", "Sn 0.911 7.567 4.234", "Sn 1.219 9.283 10.395", "Sn 7.762 8.992 8.448", "Sn 9.546 4.821 11.361", "Sn 5.701 1.957 5.006", "Sn 7.801 8.008 4.859", "Sn 0.029 5.826 6.962", "Sn 2.068 12.069 12.206", "Sn 7.960 10.251 11.784", "Sn 2.049 5.004 1.901", "Sn 5.073 12.276 0.182", "Sn 2.754 2.717 11.987", "Sn 6.371 11.701 6.760", "Sn 7.203 4.641 5.550", "Sn 11.791 2.538 12.301", "Sn 10.017 12.040 7.404", "Sn 11.156 8.835 6.437", "Sn 9.940 12.160 1.764", "Sn 8.013 5.623 2.509", "Sn 10.454 2.556 9.427", "Sn 5.366 4.398 1.958", "Sn 1.674 3.143 8.523", "Sn 2.560 9.996 2.259", "Sn 4.843 4.582 7.822", "Sn 7.916 5.335 8.549", "Sn 4.042 7.685 9.467", "Sn 0.390 2.258 2.886", "Sn 5.619 10.941 3.688", "Sn 11.955 2.458 6.196", "Sn 4.631 7.493 3.034", "Sn 4.243 1.140 9.207", "Sn 6.271 3.054 11.010", "Sn 12.001 9.860 1.345", "Sn 10.379 8.015 9.531", "Sn 2.354 0.043 5.040", "Sn 6.595 6.536 12.041", "Sn 9.478 10.800 4.530", "Zn 5.259 8.652 6.432", "Zn 9.572 7.595 0.313", "Zn 9.321 3.114 2.075", "Zn 9.018 1.585 4.955", "Zn 3.993 8.887 12.279", "Zn 0.425 7.166 0.696", "Zn 10.305 5.428 4.842", "Zn 8.747 1.309 11.847", "Zn 7.410 2.365 7.983", "Zn 2.200 9.389 6.934", "Zn 11.302 11.592 10.727", "Zn 6.806 1.625 1.954", "Zn 7.605 0.063 9.638", "Zn 4.960 10.548 9.737", "Zn 2.482 4.182 5.222", "Zn 3.266 6.884 5.965", "Zn 7.515 9.171 2.080", "Zn 1.674 5.640 10.458", "Zn 3.392 1.845 2.797", "O 4.109 5.738 9.273", "O 7.334 3.748 1.756", "O 7.668 8.374 0.192", "O 6.402 3.910 9.092", "O 5.225 10.469 5.690", "O 9.595 4.421 9.279", "O 8.526 5.916 0.547", "O 5.519 9.322 2.499", "O 3.608 5.141 6.402", "O 8.313 3.051 11.129", "O 10.321 3.797 0.577", "O 0.831 9.173 2.938", "O 4.785 11.834 8.286", "O 3.421 11.104 3.697", "O 7.723 5.826 10.540", "O 9.894 9.513 7.974", "O 6.259 1.271 6.911", "O 9.652 8.866 5.089", "O 3.737 1.450 4.920", "O 0.767 6.348 2.642", "O 3.010 7.924 4.323", "O 6.370 0.113 4.642", "O 7.367 11.005 8.417", "O 12.082 2.407 8.292", "O 5.547 3.630 6.059", "O 6.451 5.191 3.756", "O 3.415 9.462 10.395", "O 1.674 0.822 3.318", "O 11.480 6.976 5.280", "O 7.615 10.034 3.965", "O 0.789 3.359 1.209", "O 0.693 8.905 5.797", "O 8.284 7.557 2.942", "O 11.492 2.626 4.254", "O 9.562 4.638 3.269", "O 1.164 10.030 8.455", "O 8.388 10.788 1.252", "O 8.738 1.349 1.389", "O 8.275 3.899 7.097", "O 4.995 7.510 11.373", "O 10.294 1.364 6.353", "O 6.284 1.410 9.648", "O 3.349 1.067 0.845", "O 3.802 12.337 10.906", "O 6.065 10.852 11.451", "O 11.580 9.301 10.406", "O 5.753 7.649 4.726", "O 4.299 2.554 10.775", "O 1.152 1.462 11.825", "O 11.013 10.913 5.975", "O 6.295 1.495 0.008", "O 10.761 10.623 2.841", "O 8.793 7.178 8.429", "O 5.779 8.796 8.986", "O 10.718 1.275 11.060", "O 1.082 8.973 0.059", "O 1.988 3.568 3.452", "O 8.510 6.178 5.387", "O 0.682 0.630 6.194", "O 6.402 5.859 7.251", "O 1.953 7.453 9.893", "O 1.007 5.088 8.514", "O 10.960 11.211 0.237", "O 1.158 11.281 1.456", "O 2.496 11.292 6.616", "O 2.120 1.058 8.853", "O 7.203 8.833 6.582", "O 11.192 4.414 6.317", "O 6.009 6.471 1.632", "O 11.147 8.067 1.185", "O 8.752 11.921 11.038", "O 1.595 5.800 0.089", "O 3.633 8.181 7.402", "O 9.058 1.215 8.656", "O 11.626 7.432 7.941", "O 8.449 11.729 6.175", "O 11.463 3.781 10.741", "O 11.459 1.341 1.614", "O 0.968 11.297 10.774", "O 1.399 3.212 6.492", "O 7.591 2.734 4.615", "O 5.210 2.562 2.970", "O 10.412 6.682 11.073", "O 3.844 5.588 2.816", "O 3.321 8.238 1.618", "O 1.878 3.703 10.487", "O 1.438 6.056 5.544", "O 3.599 10.770 0.596", "O 9.365 0.194 3.680", "O 3.501 3.771 1.087", "O 11.517 12.046 8.723", "O 3.735 2.889 8.187", "O 5.803 12.197 2.050", "O 5.752 4.620 12.202", "O 8.670 9.128 10.265"], "greatest_shear_stress_from_being_held_cubic_GPa": 1.6}, "network_in_r²SCAN": {"percent_of_atoms_by_their_number_of_bonds": {"Sn": {"5": 21, "6": 74, "7": 5}, "Zn": {"3": 5, "4": 63, "5": 32}, "O": {"2": 2, "3": 77, "4": 21}}, "bonds'_quartiles_Å": {"Sn–O": [2.027, 2.072, 2.129], "Zn–O": [1.946, 1.992, 2.075]}, "percent_of_linked_polyhedra_that_share": {"a corner": 75, "an edge": 24, "a face": 1}, "radius_of_a_cell's_widest_void_to_the_nuclei_Å": 2.4, "Bragg_strength": 0.14, "percent_of_crystal-like_atoms": 0, "mean_Bader_charges_e": {"Sn": 2.55, "Zn": 1.34, "O": -1.29}}, "edge_states_in_HSE06": {"highest_filled": {"atoms_that_it_is_spread_over": 4, "percent_on": {"Sn": 2, "Zn": 7, "O": 91}}, "lowest_empty": {"atoms_that_it_is_spread_over": 131, "percent_on": {"Sn": 35, "Zn": 10, "O": 54}}}, "warnings_on_these_values": ["permittivities: soft_polar_mode", "DD-PBE0's ε∞: coarse_field_mesh"], "values": {"gap, in eV": {"r²SCAN": 1.01, "TASK": 1.8, "HSE06": 2.07, "HISS": 3.04, "DD-PBE0": 2.88, "DD-RSH-CAM": 3.69}, "valence edge against a reference at the O atoms, in eV": {"r²SCAN": -9.91, "TASK": -10.37, "HSE06": -10.71, "HISS": -11.75, "DD-PBE0": -11.2, "DD-RSH-CAM": -12.01}, "conduction edge against a reference at the O atoms, in eV": {"r²SCAN": -8.9, "TASK": -8.57, "HSE06": -8.64, "HISS": -8.71, "DD-PBE0": -8.32, "DD-RSH-CAM": -8.31}, "electron's effective mass, in m₀": {"r²SCAN": 0.226, "TASK": 0.275, "HSE06": 0.245}, "optical permittivity ε∞": {"r²SCAN": 4.25, "DD-PBE0": 3.83}, "ions' part of the static permittivity": {"r²SCAN": 10.3}, "density, in g/cm³": {"r²SCAN": 6.34}, "mean Sn–O bond, in Å": {"r²SCAN": 2.085}, "mean Zn–O bond, in Å": {"r²SCAN": 2.02}, "mean number of bonds of Sn": {"r²SCAN": 5.84}, "mean number of bonds of Zn": {"r²SCAN": 4.26}, "mean number of bonds of O": {"r²SCAN": 3.19}}, "ageing_in_r²SCAN": {"trials": 1109, "distinct_lower_forms_found,_summed_over_their_rounds": 5, "lower_forms_taken": 4, "each_cell's_fall_in_energy_eV": [0.75], "like_trials_afterwards_at_random_sites": 24, "falls_of_over_0.04_eV_in_those": []}, "note_on_the_runs": "A run of the ageing, or of its test, holds up to about 50 relaxations, of which only the longest gives the steps and atoms below. A figure in a warning there is one run's.", "run_times": ["anneals by molecular dynamics, and relaxations with a learned potential, and not DFT, 3 runs (152 atoms): 97 to 823 s each on one shared H100.", "r²SCAN relaxation of the atoms and the volume, in our DFT code, 5 runs (152 atoms): 29 to 115 s each on 16 vCPUs (AMD EPYC, Intel Xeon).", "rough r²SCAN relaxations that age the cell, in our DFT code, 371 runs (151 to 153 atoms): 139 to 1,741 s each on 8 vCPUs (AMD EPYC, Intel Xeon).", "r²SCAN relaxations of the ageing's lower forms, in our DFT code, 4 runs (152 atoms): 44 to 111 s each on 16 vCPUs (AMD EPYC, Intel Xeon).", "permittivities by perturbation theory, in r²SCAN and then DD-PBE0, in our DFT code (152 atoms): 72 s on one H100.", "single points in r²SCAN, TASK, HSE06, HISS, DD-PBE0, DD-RSH-CAM, with the search for lower states, in our DFT code (152 atoms): 156 s on one H100.", "effective masses by perturbation theory, in r²SCAN, TASK and HSE06, in our DFT code (152 atoms): 37 s on one H100.", "r²SCAN relaxations that test the cell's ageing, in our DFT code (153 atoms): 1,839 s on 16 vCPUs (AMD EPYC)."]}